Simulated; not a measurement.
{"step": "Ir(EtCp)(chd)* → Ir(EtCp)* + chd*", "covered_by": "(EtCp)*, 3 in the cell, or 1.6 a nm²", "abbreviations": {"EtCp": "ethylcyclopentadienyl, C7H9", "chd": "1,3-cyclohexadiene, C6H8"}, "face": "Ir(211)", "about": "Part of a network of reactions for the thermal atomic layer deposition of Ir on itself. The slab was cut from the crystal at rev-vdW-DF2's lattice (a = 3.859 Å), and is 8.5 Å thick, with its lowest 50% of atoms held. It has (111) terraces three atoms wide, between (100) steps. In rev-vdW-DF2's tests of this slab with Cl, CO and an adatom, a finer k-mesh than the energies' moved an energy of adsorption by up to 0.008 eV (0.4%), a wider cell (where the site was the same) by 0.009 eV (0.5%), and more held layers by 0.02 eV (1.2%), where the percentages are of those energies' mean size.", "method": "Plane-wave PAW DFT in our DFT code. rev-vdW-DF2 made the structures and vibrations, from starts that learned potentials proposed, and r²SCAN+rVV10, optB88-vdW and RPBE are single points on those structures. optB88-vdW is close kin to rev-vdW-DF2, so their agreement shows little. RPBE has no dispersion, so it binds large fragments too weakly, to the slab and to each other. A star marks what is adsorbed. Energies are electronic, with no zero-point energy unless they say so. PET-MAD ran with D3 dispersion. The slab is Ir120, with its lowest 60 atoms held, in a cell of 1.82 nm² by 27.5 Å, with a dipole correction. Its k-mesh is 2×2 shifted for structures and 2×2 shifted for energies, which are extrapolated from a Gaussian smearing of 0.2 eV. Each energy had a search for lower electronic states. rev-vdW-DF2's also tested for a magnet, and the other methods have spin only where it found one. In a bond or a structure the slab's atoms are marked (s) and the layer's (l), and z is from the slab's highest atom under the layer alone. Atoms count as bonded within 1.22 times the sum of their covalent radii plus 0.1 Å, and hollows of different stacking aren't told apart. Wavenumbers are with the slab held still, so by the reduced mass the stretch of a bond to one of its atoms is too low, by up to about half where that atom is much the lighter. The layer is held still too, so the stretch of a heavy atom's bond to one of its light atoms can be several times too low. The layer's copies are spectators, and whatever the equation names is added to them. Every structure has that same count, which stay whole on the slab but are arranged anew, and its energy is taken against the layer alone, as its own search arranged it, which needn't be the lowest way. What is added can squeeze the spectators into the rest of a small cell, which can cost more than on a wide face at this coverage. Only a metal atom that is added, bare or in a complex, may bond to spectators, and not if one of its ligands is their like. Any other bond to one counts as another species, and so as another step. Whether such a layer would form, or last at a process's temperature, isn't tested here. Each reactant and product is at its lowest found, in a cell of its own with the whole layer. But Ir(EtCp)(chd)* was sought by landing the free molecule, so a lower form may lie behind a barrier. A path may pass through such a form, and the values still count from the given one.", "the_layer_alone_in_rev-vdW-DF2": {"copies_by_their_bonds": {"C to 1 Ir (×5)": 2, "C to 1 Ir (×4)": 1}}, "search": "The learned potential PET-MAD began 64 scans, tried tops in 80 further arrangements of the spectators, and refined the lowest. DFT tried 1 of its lowest paths, and a lower one may exist. Moves between sites, of the spectators too, are taken to be faster than the step.", "known_errors": ["Against 15 barriers of small molecules on Ru, Rh, Ir and NiAl, derived from measurements (three are those of functionals that match molecular beams, one of them RPBE), the mean absolute error was 0.41 eV (46% of the mean size) in rev-vdW-DF2, 0.50 (55%) in r²SCAN+rVV10, 0.35 (39%) in optB88-vdW and 0.16 (18%) in RPBE. On average rev-vdW-DF2 put the 7 from the gas 0.56 eV (77%) too low, the 5 splittings on the surface 0.29 eV (31%) too low and the 3 recombinations 0.28 eV (22%) too high. In rev-vdW-DF2, 29 differences between them of over 0.2 eV (0.87 on average) were 58% off, and 86% had the right sign. So rev-vdW-DF2 missed our pass mark (0.2 eV and 25%, with differences under 50% off and 85% right in sign). RPBE met it. Trends between faces are barely tested. No measured case had a halogen, a precursor or a large ligand, or was on Mo or a silicide.", "In all 26 whole reactions that were checked against tabulated enthalpies (of metal halides, carbonyls and RuO₄), all four methods put the way from the gaseous precursor to the film too far uphill, by a mean 1.6 to 1.9 eV a molecule (47% to 57% of the mean size). Their spread doesn't show this error, and how it's shared among the steps is unknown.", "That check is of clean faces. Among spectators only two values were checked, water's binding among O on Ru and CO's barrier to burning among O on Rh (with 0.44 of a layer, against the measured 0.5), and the mean absolute error was 0.18 eV (20% of the mean size) in rev-vdW-DF2, 0.33 (37%) in r²SCAN+rVV10, 0.18 (21%) in optB88-vdW and 0.27 (30%) in RPBE. These are too few for a pass.", "A lower arrangement may exist. A fragment that is no step's reactant has seldom had such a start.", "Of 161 random states and tops on covered faces, a search twice as long from another seed found one lower by over 0.1 eV for 29 (18%), by 1.12 eV at most, and only a higher one for 25. It found one for 1 of the 2 that had none.", "In 14 random cases with no spin in the narrower cells, VASP's r²SCAN+rVV10 gave the saddles' heights over their two ends within 0.008 eV of this program's on average (1.0% of their mean size), and 0.04 eV at worst."], "outcome": "The top is a saddle that was converged on DFT's forces, with a negative curvature along its mode. DFT relaxations from its two sides gave the structures before and after it. Those could stop at 0.05 eV/Å, so either may be a shelf and no true minimum.", "top_above_the_reactants_eV": {"covered": {"rev-vdW-DF2": 0.82, "r²SCAN+rVV10": 0.86, "optB88-vdW": 0.72, "RPBE": 0.35, "range": "0.51 eV, 74% of their mean size (0.14 eV without RPBE)"}, "clean": {"rev-vdW-DF2": 0.78, "r²SCAN+rVV10": 0.81, "optB88-vdW": 0.73, "RPBE": 0.61}}, "top_above_the_free_molecule_eV": {"covered": {"rev-vdW-DF2": -2.28, "r²SCAN+rVV10": -2.9, "optB88-vdW": -2.23, "RPBE": 1.66, "range": "4.56 eV, 201% of their mean size (0.67 eV without RPBE)", "signs": "differ, but only by RPBE's"}, "clean": {"rev-vdW-DF2": -4.19, "r²SCAN+rVV10": -4.88, "optB88-vdW": -4.11, "RPBE": -1.3}}, "rise_of_the_top_from_the_clean_face_eV": {"rev-vdW-DF2": 1.91, "r²SCAN+rVV10": 1.98, "optB88-vdW": 1.88, "RPBE": 2.96, "range": "1.08 eV, 49% of their mean size (0.10 eV without RPBE)", "signs": "agree"}, "entrance": "PET-MAD pressed the molecule through the layer onto the slab and lifted it off in several ways, and DFT relaxed only the highest point of the lowest one or two, with the height of its centre held and springs that keep its bonds from stretching far, which can raise it. A point whose layer then moved by over 0.8 Å is passed over, so the easiest way in may be lower. It lay 5.3 Å from the slab, and at -0.24 eV against the free molecule in rev-vdW-DF2. So no clear barrier over the gas was seen, but the potential may hide one further in.", "rates": {"about": "By transition-state theory, at kT/h over the highest in free energy of the top and the two sides, with no tunnelling, diffusion or count of equivalent paths. Where two fragments meet, a constant is per site, and is to be multiplied by both coverages. The adsorbate's atoms vibrate harmonically on a rigid slab, with imaginary modes and those under 50 cm⁻¹ raised to that, which understates the entropy of what is loosely bound. They leave out the layer's own vibrations and the entropy of its arrangements. The products apart have no energy here, so no rise to them is counted.", "°C": [200, 300, 400], "forward": {"rev-vdW-DF2_zero_point_change_to_the_top_eV": -0.06, "rev-vdW-DF2_prefactor_over_the_top_at_300_°C_per_s": "4.3e+13", "log10_rate_constant_per_s": {"rev-vdW-DF2": [5.5, 7.0, 8.0], "r²SCAN+rVV10": [5.0, 6.6, 7.7], "optB88-vdW": [6.5, 7.8, 8.7], "RPBE": [10.4, 11.1, 11.5], "range": [5.4, 4.5, 3.8], "range_without_RPBE": [1.5, 1.2, 1.0]}}, "from_the_gas": {"about": "Of an ideal gas that is trapped at every collision, and then either leaves or takes this step, on 15 sites a nm². It assumes a free way to where the path begins, which may be a ready hole in the layer, so the real chance may be orders of magnitude lower.", "collisions_per_site_and_s_at_10_Pa": [4200.0, 3800.0, 3500.0], "log10_chance_per_collision_if_the_way_in_is_free": {"rev-vdW-DF2": [0.0, 0.0, 0.0], "r²SCAN+rVV10": [0.0, 0.0, 0.0], "optB88-vdW": [0.0, 0.0, 0.0], "RPBE": [-24.5, -21.5, -19.3], "range": [24.5, 21.5, 19.3], "range_without_RPBE": [0.0, 0.0, 0.0]}}}, "in_rev-vdW-DF2": {"apart": {"Ir(EtCp)(chd)*": "Ir to 5 Ir; C to 1 Ir (×6)"}, "along_the_path": {"before": {"eV_against_the_top_on_the_structures_mesh": -0.73, "parting_Ir1–C18_Å": 2.33, "bonded": "Ir to 5 Ir; C to 1 Ir (×5)"}, "top": {"eV_against_the_top_on_the_structures_mesh": 0.0, "parting_Ir1–C18_Å": 3.06, "bonded": "Ir to 5 Ir; C to 1 Ir (×4); C to 2 Ir; H to 1 Ir"}, "after": {"eV_against_the_top_on_the_structures_mesh": -0.07, "parting_Ir1–C18_Å": 3.66, "bonded": "Ir to 5 Ir; C to 1 Ir (×4); C to 2 Ir; H to 1 Ir"}}, "at_the_top": {"bonds_to_the_slab_Å": {"Ir1–Ir(s)": [2.53, 2.61, 2.67, 2.74, 2.75], "C9–Ir(s)": [2.24], "C10–Ir(s)": [2.12], "C16–Ir(s)": [2.1], "C20–Ir(s)": [2.14], "C22–Ir(s)": [2.23, 2.28], "H23–Ir(s)": [1.94]}, "own_bonds_Å": {"C2–C6": 1.53, "C6–C9": 1.52, "C9–C10": 1.52, "Ir1–C12": 2.1, "C10–C12": 1.51, "Ir1–C14": 2.23, "C12–C14": 1.46, "C9–C16": 1.5, "C14–C16": 1.5, "C18–C20": 1.45, "C20–C22": 1.46, "C22–H23": 1.15, "C22–C24": 1.52, "C24–C27": 1.53, "C18–C30": 1.36, "C27–C30": 1.5}, "bader_charge_e": -0.44, "bader_charges_e": {"Ir1": 0.12, "C2": 0.01, "C6": 0.03, "C9": -0.06, "C10": -0.09, "C12": -0.1, "C14": -0.12, "C16": -0.12, "C18": -0.02, "C20": -0.09, "C22": -0.18, "C24": 0.04, "C27": 0.05, "C30": -0.06}, "work_function_eV": {"the_layer_alone": 4.12, "with_it": 3.7}, "wavenumbers_cm-1": "65i 79 90 101 120 128 134 144 157 164 174 199 211 238 247 265 308 330 337 371 454 482 485 531 549 600 618 691 693 721 744 755 795 814 820 822 847 892 917 921 925 929 936 954 959 972 978 1016 1022 1025 1042 1062 1084 1087 1135 1137 1169 1192 1219 1224 1229 1243 1267 1282 1288 1295 1318 1344 1352 1357 1386 1403 1420 1431 1440 1568 2470 2776 2844 2866 2879 2911 2925 2948 2966 2982 2984 2992 3012 3052 3074 3076 3107", "to_the_nearest_spectators_Å": ["H23–H(l) 1.89", "H8–H(l) 1.96", "H11–C(l) 2.23"], "structure_Å": "Ir1 0.00 0.00 0.70; C2 1.78 -4.73 3.18; H3 2.43 -3.89 3.48; H4 2.21 -5.66 3.59; H5 0.81 -4.58 3.68; C6 1.63 -4.84 1.66; H7 1.01 -5.72 1.40; H8 2.63 -5.07 1.22; C9 1.08 -3.59 0.99; C10 1.96 -2.37 1.18; H11 2.84 -2.60 1.78; C12 1.11 -1.33 1.87; H13 1.57 -0.78 2.71; C14 -0.25 -1.83 1.95; H15 -0.89 -1.61 2.81; C16 -0.30 -3.25 1.46; H17 -0.67 -3.88 2.29; C18 -1.98 0.57 2.96; H19 -2.36 -0.44 3.14; C20 -2.82 1.42 2.13; H21 -3.90 1.36 2.28; C22 -2.25 2.70 1.70; H23 -3.07 3.50 1.81; C24 -0.87 3.13 2.17; H25 -0.86 4.22 2.29; H26 -0.14 2.91 1.36; C27 -0.41 2.44 3.46; H28 0.69 2.53 3.55; H29 -0.83 2.95 4.34; C30 -0.82 1.00 3.51; H31 -0.24 0.32 4.15; Ir(s) -0.18 1.59 -1.44; Ir(s) 0.37 -1.10 -1.55; Ir(s) 2.25 0.67 -0.72; Ir(s) -2.42 1.14 0.04; Ir(s) -1.96 -1.53 -0.10; Ir(s) 0.93 -3.79 -1.24; Ir(s) 2.80 -1.98 -0.73; Ir(s) -1.41 -4.12 -0.08; Ir(s) -2.97 3.81 -0.10; H(l) -3.87 5.07 2.48; H(l) 4.31 -5.12 2.24; C(l) 5.03 -2.28 2.07"}}, "notes": ["Ir(EtCp)(chd)* is bound differently on the clean face (Ir to 5 Ir; C to 1 Ir (×5)), so the two faces' values are of unlike states.", "The clean face's top is no saddle.", "In RPBE the reactant lies above the free molecule at this structure, so barriers and rates from that state mean little there."], "doubts": ["Some of these results are doubtful; see the notes after them."], "notes_on_the_results": {"doubts": ["Ir(EtCp)(chd)* has a ring that lies on the surface, and holds its Ir by only one carbon, so it's well on the way to splitting.", "Ir(EtCp)(chd)* on the clean face has a ring that lies on the slab, and holds its Ir by only one carbon, so it's well on the way to splitting."]}, "run_times": ["a search for a fragment's layers with the learned potential PET-MAD (280 atoms): 9,107 s on 16 vCPUs (Intel Xeon).", "anneals by molecular dynamics, and relaxations with a learned potential, and not DFT (168 atoms): 125 s on one shared H100.", "relaxations with a learned potential, and not DFT (168 atoms): 2 s on one shared H100.", "rev-vdW-DF2 relaxation of a slab in our DFT code, 4 runs (168 atoms): 484 to 1,137 s each on 16 vCPUs (AMD EPYC).", "rev-vdW-DF2 single point on a slab in our DFT code, with a search for lower electronic states, 4 runs (168 to 199 atoms): 88 to 1,491 s each on 16 vCPUs (AMD EPYC, Intel Xeon).", "a search for a fragment's poses with the learned potential PET-MAD (151 atoms): 2,101 s on 16 vCPUs (AMD EPYC).", "a search for a step's saddles with the learned potential PET-MAD, 2 runs (151 to 199 atoms): 5,443 to 8,267 s each on 16 vCPUs (Intel Xeon).", "a search for a fragment's poses among spectators with the learned potential PET-MAD (199 atoms): 3,685 s on 16 vCPUs (Intel Xeon).", "rev-vdW-DF2 search for a saddle and its ends in our DFT code, with the learned potential PET-MAD choosing the steps (199 atoms): 3,234 s on 16 vCPUs (Intel Xeon).", "r²SCAN+rVV10 single point on a slab in our DFT code, with a search for lower electronic states, 2 runs (168 to 199 atoms): 364 to 448 s each on 16 vCPUs (AMD EPYC).", "optB88-vdW single point on a slab in our DFT code, with a search for lower electronic states, 2 runs (168 to 199 atoms): 108 to 255 s each on 16 vCPUs (AMD EPYC, Intel Xeon).", "RPBE single point on a slab in our DFT code, with a search for lower electronic states, 2 runs (168 to 199 atoms): 82 to 138 s each on 16 vCPUs (AMD EPYC, Intel Xeon).", "rev-vdW-DF2 force constants of an adsorbate by finite differences in our DFT code, 6 runs (199 atoms): 1,433 to 4,111 s each on 16 vCPUs (AMD EPYC, Intel Xeon)."]}